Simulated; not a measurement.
{"material": "amorphous SiO₂/largely crystalline HfO₂ with an oxide layer of B, at 10.9×10¹⁴ cations/cm²", "family": "thinner and thicker dipole layers between amorphous silica and largely crystalline hafnia", "design": {"dopant": "B", "codopant": null, "share": 50, "cations": 12}, "added_cations_1e14_per_cm2": {"B": 10.88}, "method": "Learned potentials made this structure. NEP89 quenched the two films, and PET-MAD relaxed them, and then, with every mass set to 25 u, melted the middle of the stack at 5000 K, held it at 3200 K for 4.5 ps, cooled it to 1400 K in 9 ps and then to 100 K, and relaxed it. r²SCAN at 500 eV (PAW, Γ point, dipole correction) then relaxed it for up to 12 steps, towards 0.12 eV/Å. Atoms tagged 0 stayed where the potentials put them, and those tagged 2 moved as one body. The undoped stacks' and crystalline oxides' values were calculated beforehand in the DFT code, with the same PAW files. A threshold shift is the vacuum step of a blank, which is the same stack with a layer of HfO₂, less this stack's. The blank's layer has as many cations as this one. What HSE06 adds to the blank is taken from a blank with eight. No cell was tested for whether bonds still join the silica to the hafnia.", "check_against_measurements": "At this dose the method failed its check. With La, Al and Y, mean shifts from the blank were 0.37 V off, where predicting no shift gives 0.29, though the three came out in the measured order. From the stack with no layer, which wasn't the check's zero, they were 0.20 V off. The measured values were interpolated or scaled from other doses, and the other elements and quantities are unchecked at this one. No measured shift was compared for B.", "limits": "There is no silicon channel, gate metal or fixed charge, and the layer was put at the interface by hand. The potentials have no explicit long-range electrostatics. PET-MAD's energies favour large dipoles more than r²SCAN's do, so it probably exaggerates differences between layers. The slab's free faces can set its gap. The melt's height is fixed by an assumed volume for each oxide, which the added thickness mostly repeats.", "note": "This is one small glass. Its step scatters from glass to glass by 0.6 to 1.2 V, depending on the layer, so only the mean of many is a prediction. A state's shares are as the DFT code divides it among the atoms, and another division would give other shares.", "zero_of_the_shifts": "The blank only adds HfO₂ to HfO₂, which should shift nothing, yet its vacuum step lies 0.41 ± 0.05 V from that of the stack with no layer, for an unknown cause. So the zero of these shifts is unsure by about that much, and those from the blank were mostly more negative than the measured ones. This layer's mean shift is negative from the blank and positive from the stack with no layer, so the calculation doesn't show which way it moves a threshold.", "threshold_shift_of_all_cells_V": {"mean": -0.184, "standard_error": 0.105, "cells": 127, "mean_from_the_stack_with_no_layer": 0.22}, "r2SCAN": {"vacuum_step_hafnia_less_silica_eV": -1.122, "slab_gap_eV": 4.362, "highest_filled_state_shares": {"O": 0.95, "Si": 0.05, "Hf": 0.0, "B": 0.0}, "lowest_empty_state_shares": {"O": 0.36, "Si": 0.0, "Hf": 0.61, "B": 0.02}, "threshold_shift_V": -0.633, "largest_force_left_eV_per_angstrom": 0.075, "dopants": {"B": {"effective_coordination_number": 2.88, "oxygen_bond_angstrom": 1.356, "share_of_its_oxygens_on_Si": 0.28, "share_of_its_oxygens_on_Hf": 0.52}}, "Si_O_Si_bridges": 44, "oxygens_on_one_Si": 8, "O_O_bonds": 0}, "structure_from_the_learned_potentials": {"cell_angstrom": [10.5, 10.5, 30.0], "elements": "O Si O Si O O O O O O Si O Si O O O O Si O Si O O O Si O O Si O O O O Si Si Si O O Si O Si O O O O O O O Si Si Si O Si O Si Si O Si O O O O Si O Si Si O O O O O O Si O O Hf O O Hf Hf Hf Hf O Hf O O Hf O Hf Hf Hf Hf O Hf O O O Hf O O Hf Hf O O O O O O O O O O O Hf Hf O O O O O Hf O Hf Hf O Hf Hf O O O Hf O O O O O O O Hf O O O O O O O B O O O B B O B B B B O O O O O O B O B O B O B O O O O B O", "tags": "011100111010010010100100011001100000111000110001110100000111101111111011211212222112122221111221122112222122121211212221211211122221121111121211111111111111111111111111111111", "positions_angstrom": [[3.092, 1.121, 7.75], [8.855, 9.716, 10.137], [5.154, 6.21, 10.133], [4.996, 9.366, 12.467], [2.183, 6.984, 5.959], [3.866, 6.94, 7.999], [2.722, 1.099, 11.793], [9.868, 8.572, 9.586], [0.968, 9.2, 16.772], [9.058, 6.115, 8.668], [2.746, 10.12, 11.123], [5.565, 9.463, 7.591], [1.804, 0.98, 8.715], [8.818, 5.069, 11.93], [3.583, 2.873, 5.936], [0.832, 9.074, 6.597], [1.466, 2.162, 9.808], [8.568, 6.41, 7.158], [2.049, 10.154, 9.663], [7.041, 9.083, 8.153], [3.903, 4.361, 8.233], [0.146, 6.47, 10.875], [1.005, 6.893, 8.27], [4.42, 4.039, 6.719], [9.868, 6.897, 6.268], [5.334, 7.819, 12.331], [6.661, 1.272, 13.396], [9.535, 0.22, 5.589], [8.294, 2.97, 8.218], [0.283, 1.683, 12.306], [4.316, 9.757, 11.036], [8.001, 0.454, 6.122], [0.483, 0.132, 6.324], [3.167, 1.306, 6.145], [6.786, 10.088, 5.384], [8.024, 4.979, 6.535], [3.26, 4.464, 11.357], [6.651, 5.769, 12.395], [5.907, 2.93, 10.913], [7.524, 7.674, 7.399], [7.779, 2.079, 5.943], [0.487, 0.898, 7.771], [7.357, 9.102, 9.75], [6.941, 4.179, 10.724], [7.997, 10.326, 7.651], [5.934, 3.531, 6.925], [3.774, 6.914, 6.355], [8.14, 2.029, 9.544], [1.569, 2.173, 11.451], [2.029, 3.632, 11.961], [7.532, 3.424, 6.867], [4.026, 5.456, 12.399], [3.947, 5.738, 9.106], [5.308, 9.598, 5.994], [4.627, 8.132, 5.643], [0.841, 7.464, 6.746], [4.285, 0.281, 5.577], [9.029, 0.672, 9.446], [6.24, 10.301, 12.845], [9.079, 10.198, 11.676], [9.236, 1.3, 12.077], [4.343, 5.45, 5.891], [10.281, 6.988, 9.386], [5.267, 6.332, 11.779], [6.505, 1.872, 9.811], [4.372, 3.414, 10.737], [2.738, 5.425, 10.149], [1.993, 9.135, 12.212], [8.289, 1.433, 13.385], [1.712, 0.873, 5.512], [9.922, 6.197, 12.314], [5.998, 2.366, 12.417], [3.723, 3.125, 22.61], [8.751, 6.845, 20.363], [8.568, 4.694, 18.026], [8.923, 8.371, 24.564], [0.88, 8.404, 18.895], [10.22, 3.12, 24.192], [2.309, 8.372, 23.091], [4.972, 3.12, 24.194], [6.444, 10.12, 22.802], [6.445, 8.682, 18.948], [7.797, 8.19, 14.609], [8.972, 6.619, 22.606], [9.318, 10.407, 20.447], [8.923, 1.373, 24.564], [10.22, 6.62, 24.192], [10.221, 10.119, 24.193], [7.557, 1.37, 23.088], [1.571, 2.985, 20.424], [7.122, 10.212, 15.576], [6.591, 1.449, 19.121], [7.767, 1.47, 20.932], [8.972, 10.119, 22.607], [3.674, 8.373, 24.567], [8.944, 3.286, 20.506], [0.077, 4.241, 20.049], [3.674, 4.877, 24.568], [2.308, 4.873, 23.092], [8.51, 6.451, 17.069], [6.848, 5.618, 16.0], [0.864, 4.87, 24.614], [3.674, 1.374, 24.567], [8.924, 4.872, 24.565], [1.195, 6.622, 22.803], [7.952, 4.984, 20.97], [8.974, 3.121, 22.606], [6.117, 8.37, 24.612], [2.24, 2.438, 18.543], [6.445, 3.12, 22.803], [3.423, 0.443, 16.801], [4.971, 10.12, 24.193], [3.909, 3.502, 17.89], [7.475, 8.289, 16.945], [6.116, 1.37, 24.615], [10.382, 1.736, 20.694], [1.195, 3.121, 22.805], [1.195, 10.122, 22.804], [7.558, 4.87, 23.089], [0.31, 10.387, 18.942], [2.307, 1.372, 23.092], [3.508, 6.613, 20.483], [4.871, 8.01, 20.168], [7.557, 8.371, 23.089], [3.655, 10.002, 20.546], [2.526, 4.79, 20.962], [5.412, 0.017, 19.885], [3.723, 10.122, 22.608], [4.971, 6.62, 24.192], [6.444, 6.62, 22.802], [3.724, 6.623, 22.608], [9.911, 7.11, 18.437], [7.625, 8.383, 20.943], [0.866, 8.371, 24.616], [9.052, 3.01, 16.402], [2.581, 1.202, 20.96], [1.524, 0.698, 17.484], [10.177, 8.479, 20.524], [2.376, 8.318, 20.896], [0.866, 1.37, 24.616], [7.887, 10.172, 19.026], [6.116, 4.869, 24.614], [4.074, 5.403, 18.778], [9.745, 5.908, 15.594], [6.48, 0.868, 15.936], [0.322, 3.83, 15.024], [4.962, 9.168, 17.577], [6.27, 1.282, 17.189], [5.947, 4.763, 16.078], [7.495, 4.986, 11.681], [1.859, 8.833, 14.617], [3.853, 9.901, 17.584], [10.328, 2.898, 15.872], [2.542, 9.141, 13.488], [8.668, 3.417, 17.64], [2.846, 9.704, 18.649], [5.028, 3.907, 16.232], [6.107, 1.644, 14.868], [2.47, 4.915, 17.186], [5.192, 2.87, 19.191], [7.348, 6.86, 18.915], [2.873, 5.78, 18.089], [3.862, 9.48, 13.643], [9.075, 8.158, 14.129], [0.584, 1.813, 16.214], [7.452, 8.923, 15.744], [8.734, 2.433, 11.013], [10.449, 5.122, 14.732], [9.996, 8.752, 14.975], [8.37, 2.504, 18.647], [0.349, 5.571, 13.481], [9.333, 7.582, 12.92], [0.77, 8.904, 15.424], [2.301, 6.872, 18.709]]}, "structure_after_r2SCAN": {"cell_angstrom": [10.5, 10.5, 30.0], "elements": "O Si O Si O O O O O O Si O Si O O O O Si O Si O O O Si O O Si O O O O Si Si Si O O Si O Si O O O O O O O Si Si Si O Si O Si Si O Si O O O O Si O Si Si O O O O O O Si O O Hf O O Hf Hf Hf Hf O Hf O O Hf O Hf Hf Hf Hf O Hf O O O Hf O O Hf Hf O O O O O O O O O O O Hf Hf O O O O O Hf O Hf Hf O Hf Hf O O O Hf O O O O O O O Hf O O O O O O O B O O O B B O B B B B O O O O O O B O B O B O B O O O O B O", "tags": "011100111010010010100100011001100000111000110001110100000111101111111011211212222112122221111221122112222122121211212221211211122221121111121211111111111111111111111111111111", "positions_angstrom": [[3.092, 1.121, 7.75], [8.875, 9.681, 10.129], [5.18, 6.193, 10.099], [5.015, 9.291, 12.379], [2.183, 6.984, 5.959], [3.866, 6.94, 7.999], [2.753, 1.021, 11.757], [9.88, 8.526, 9.605], [0.941, 8.865, 16.663], [9.058, 6.115, 8.668], [2.743, 10.049, 11.071], [5.565, 9.463, 7.591], [1.804, 0.98, 8.715], [8.864, 4.941, 11.698], [3.583, 2.873, 5.936], [0.832, 9.074, 6.597], [1.489, 2.155, 9.812], [8.568, 6.41, 7.158], [2.023, 10.129, 9.627], [7.041, 9.083, 8.153], [3.903, 4.361, 8.233], [0.239, 6.372, 10.811], [1.005, 6.893, 8.27], [4.42, 4.039, 6.719], [9.868, 6.897, 6.268], [5.422, 7.756, 12.297], [6.683, 1.205, 13.309], [9.535, 0.22, 5.589], [8.294, 2.97, 8.218], [0.311, 1.638, 12.277], [4.297, 9.63, 10.954], [8.001, 0.454, 6.122], [0.483, 0.132, 6.324], [3.167, 1.306, 6.145], [6.786, 10.088, 5.384], [8.024, 4.979, 6.535], [3.317, 4.4, 11.346], [6.74, 5.69, 12.273], [5.922, 2.854, 10.84], [7.524, 7.674, 7.399], [7.779, 2.079, 5.943], [0.487, 0.898, 7.771], [7.368, 9.094, 9.746], [6.93, 4.107, 10.574], [7.997, 10.326, 7.651], [5.934, 3.531, 6.925], [3.774, 6.914, 6.355], [8.159, 1.981, 9.519], [1.615, 2.124, 11.452], [2.105, 3.565, 11.98], [7.532, 3.424, 6.867], [4.119, 5.377, 12.375], [3.947, 5.738, 9.106], [5.308, 9.598, 5.994], [4.627, 8.132, 5.643], [0.841, 7.464, 6.746], [4.285, 0.281, 5.577], [9.075, 0.634, 9.437], [6.242, 10.271, 12.685], [9.112, 10.148, 11.667], [9.266, 1.25, 12.056], [4.343, 5.45, 5.891], [10.296, 6.955, 9.378], [5.335, 6.274, 11.739], [6.525, 1.769, 9.768], [4.384, 3.329, 10.691], [2.771, 5.394, 10.172], [1.985, 9.063, 12.15], [8.308, 1.369, 13.358], [1.712, 0.873, 5.512], [9.965, 6.019, 12.194], [6.059, 2.355, 12.366], [3.674, 2.797, 22.446], [8.678, 6.522, 20.188], [8.443, 4.393, 17.796], [8.875, 8.043, 24.401], [0.826, 8.075, 18.746], [10.172, 2.792, 24.029], [2.26, 8.045, 22.928], [4.924, 2.793, 24.03], [6.395, 9.793, 22.639], [6.379, 8.378, 18.781], [7.803, 7.965, 14.466], [8.924, 6.292, 22.443], [9.262, 10.076, 20.282], [8.874, 1.045, 24.401], [10.171, 6.292, 24.029], [10.173, 9.792, 24.03], [7.509, 1.042, 22.925], [1.515, 2.659, 20.27], [7.07, 9.969, 15.4], [6.51, 1.149, 18.994], [7.708, 1.15, 20.772], [8.924, 9.791, 22.444], [3.626, 8.045, 24.404], [8.9, 2.958, 20.344], [0.019, 3.897, 19.831], [3.625, 4.549, 24.405], [2.259, 4.546, 22.929], [8.451, 6.175, 16.898], [6.768, 5.401, 15.779], [0.816, 4.543, 24.451], [3.625, 1.046, 24.403], [8.875, 4.544, 24.402], [1.146, 6.294, 22.64], [7.905, 4.657, 20.802], [8.925, 2.793, 22.442], [6.068, 8.042, 24.449], [2.191, 2.111, 18.392], [6.397, 2.792, 22.64], [3.355, 0.128, 16.638], [4.923, 9.792, 24.03], [3.854, 3.172, 17.713], [7.425, 8.038, 16.785], [6.067, 1.042, 24.452], [10.326, 1.409, 20.544], [1.146, 2.793, 22.642], [1.146, 9.795, 22.641], [7.51, 4.542, 22.925], [0.257, 10.066, 18.796], [2.258, 1.044, 22.929], [3.46, 6.285, 20.315], [4.804, 7.689, 20.001], [7.509, 8.043, 22.926], [3.592, 9.672, 20.388], [2.449, 4.472, 20.803], [5.342, -0.3, 19.721], [3.674, 9.794, 22.445], [4.922, 6.292, 24.029], [6.395, 6.292, 22.638], [3.675, 6.296, 22.445], [9.855, 6.78, 18.274], [7.558, 8.052, 20.786], [0.817, 8.043, 24.453], [8.982, 2.65, 16.246], [2.521, 0.868, 20.8], [1.469, 0.396, 17.347], [10.107, 8.151, 20.36], [2.315, 7.985, 20.729], [0.817, 1.042, 24.453], [7.824, 9.859, 18.88], [6.067, 4.542, 24.451], [4.006, 5.062, 18.62], [9.687, 5.605, 15.441], [6.429, 0.607, 15.81], [0.219, 3.506, 14.84], [4.886, 8.838, 17.407], [6.162, 0.943, 17.074], [5.884, 4.531, 15.891], [7.534, 4.899, 11.513], [1.89, 8.663, 14.529], [3.787, 9.586, 17.42], [10.251, 2.565, 15.702], [2.561, 9.028, 13.409], [8.575, 3.108, 17.458], [2.79, 9.407, 18.495], [4.984, 3.666, 16.083], [6.098, 1.465, 14.788], [2.391, 4.565, 17.04], [5.101, 2.562, 19.055], [7.289, 6.559, 18.738], [2.798, 5.437, 17.938], [3.881, 9.379, 13.556], [9.08, 7.933, 13.997], [0.528, 1.493, 16.047], [7.413, 8.684, 15.592], [8.731, 2.373, 11.0], [10.388, 4.818, 14.582], [10.011, 8.482, 14.851], [8.271, 2.214, 18.486], [0.325, 5.316, 13.361], [9.349, 7.391, 12.784], [0.778, 8.636, 15.305], [2.239, 6.544, 18.541]]}, "run_times": ["melt and quench of 2 cells with the learned potential PET-MAD, 64 runs (174 atoms): 2,327 to 4,877 s each on 4 vCPUs (AMD EPYC, Intel Xeon).", "r²SCAN relaxation, 128 runs (174 atoms): 106 to 581 s each on 16 vCPUs (AMD EPYC, Intel Xeon).", "HSE06 single point, 4 runs (174 atoms): 406 to 969 s each on 16 vCPUs (AMD EPYC, Intel Xeon)."]}